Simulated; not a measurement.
{"material": "amorphous SiO₂/largely crystalline HfO₂ with an oxide layer of 75% Y and 25% Sr", "family": "dipole layers between amorphous silica and largely crystalline hafnia", "design": {"dopant": "Sr", "codopant": "Y", "share": 75}, "added_cations_1e14_per_cm2": {"Sr": 1.81, "Y": 5.44}, "method": "Learned potentials made this structure. NEP89 quenched the two films, and PET-MAD relaxed them, and then, with every mass set to 25 u, melted the middle of the stack at 5000 K, held it at 3200 K for 4.5 ps, cooled it to 1400 K in 9 ps and then to 100 K, and relaxed it. r²SCAN at 500 eV (PAW, Γ point, dipole correction) then relaxed it for up to 12 steps, towards 0.12 eV/Å. Atoms tagged 0 stayed where the potentials put them, and those tagged 2 moved as one body. The undoped stacks' and crystalline oxides' values were calculated beforehand in the DFT code, with the same PAW files. A threshold shift is the vacuum step of a blank, which is the same stack with a layer of HfO₂, less this stack's.", "check_against_measurements": "This method missed its check: for six elements, differences between mean shifts were 0.32 V off, where 0.25 was allowed and predicting no change gives 0.44. That supports a large change's direction, and not its size. The other quantities are unchecked. Measured with Sr alone, in other stacks: the most negative of five caps of unknown dose (Kirsch et al., Applied Physics Letters, 2008), whose shifts were 0.25 to 0.6 V in size (Sivasubramani et al., VLSI Symposium 2007). Measured with Y alone, in other stacks: −0.14 V for 0.1 nm of its oxide, and −0.22 V for 0.7 nm (Zheng et al., IEEE Transactions on Electron Devices, 2022).", "limits": "There is no silicon channel, gate metal or fixed charge, and the layer was put at the interface by hand. The potentials have no explicit long-range electrostatics. PET-MAD's energies favour large dipoles more than r²SCAN's do, so it probably exaggerates differences between layers. The slab's free faces can set its gap. The melt's height is fixed by an assumed volume for each oxide, which the added thickness mostly repeats.", "note": "This is one small glass. Its step scatters from glass to glass by 0.6 to 1.2 V, depending on the layer, so only the mean of many is a prediction. A state's shares are as the DFT code divides it among the atoms, and another division would give other shares.", "zero_of_the_shifts": "The blank only adds HfO₂ to HfO₂, which should shift nothing, yet its vacuum step lies 0.26 ± 0.05 V from that of the stack with no layer, for an unknown cause. So the zero of these shifts is unsure by about that much, and those from the blank were mostly more negative than the measured ones.", "threshold_shift_of_all_cells_V": {"mean": -0.587, "standard_error": 0.08, "cells": 128, "mean_from_the_stack_with_no_layer": -0.322}, "r2SCAN": {"vacuum_step_hafnia_less_silica_eV": -1.307, "slab_gap_eV": 4.133, "highest_filled_state_shares": {"O": 0.95, "Si": 0.01, "Hf": 0.04, "Y": 0.0, "Sr": 0.0}, "lowest_empty_state_shares": {"O": 0.51, "Si": 0.04, "Hf": 0.06, "Y": 0.32, "Sr": 0.07}, "threshold_shift_V": -0.155, "largest_force_left_eV_per_angstrom": 0.107, "dopants": {"Sr": {"effective_coordination_number": 5.41, "oxygen_bond_angstrom": 2.548, "share_of_its_oxygens_on_Si": 0.5, "share_of_its_oxygens_on_Hf": 0.67}, "Y": {"effective_coordination_number": 4.66, "oxygen_bond_angstrom": 2.227, "share_of_its_oxygens_on_Si": 0.71, "share_of_its_oxygens_on_Hf": 0.38}}, "Si_O_Si_bridges": 37, "oxygens_on_one_Si": 23, "O_O_bonds": 0}, "structure_from_the_learned_potentials": {"cell_angstrom": [10.5, 10.5, 29.0], "elements": "O Si O O O O O O O O O O O Si Si Si O O Si Si O O O O Si Si O Si Si O Si O Si O O O O Si O Si Si O O O Si O O O O O Si O O O O O O O Si O Si O Si O O Si Si Si Si O O O Hf O O Hf Hf O O O O O O O O O O O O Hf O O O Hf O Hf O O O O O O Hf O Hf O O Hf Hf Hf O O Hf O O O Hf Hf O O O O Hf O Hf Hf O Hf O Hf O Hf O O Hf Hf O O O Hf O O O Hf O O O Y O O O O O O Y Sr O Y Sr O Y Y Y", "tags": "0110011100010000110011011111000110010011100000101001011000011110001100111112112222211121222111121121222111221121222211221121212211222112221112121111111111111111111", "positions_angstrom": [[9.02, 7.674, 5.984], [8.745, 2.831, 14.846], [1.293, 6.89, 10.609], [6.569, 7.898, 8.594], [5.704, 0.952, 7.635], [5.636, 8.896, 15.267], [5.077, 7.399, 12.704], [2.512, 1.57, 9.876], [7.184, 9.766, 6.046], [5.627, 4.313, 5.418], [6.888, 3.154, 7.302], [0.539, 1.8, 11.694], [9.786, 10.264, 5.943], [10.114, 6.482, 6.322], [3.222, 9.884, 6.264], [6.782, 3.162, 5.674], [1.04, 9.68, 15.216], [0.272, 6.922, 16.812], [4.653, 4.762, 6.683], [9.652, 3.538, 5.958], [5.598, 6.111, 10.325], [3.286, 5.748, 11.818], [3.261, 10.345, 7.816], [6.018, 2.286, 9.709], [4.473, 6.767, 11.313], [2.26, 7.877, 9.659], [1.785, 9.432, 9.658], [1.867, 9.291, 13.844], [9.175, 4.836, 8.58], [6.327, 1.685, 5.184], [5.993, 0.391, 6.112], [7.101, 10.241, 9.844], [1.992, 2.368, 11.218], [0.166, 2.249, 5.817], [3.303, 5.57, 6.259], [0.459, 5.51, 12.498], [5.41, 5.811, 7.649], [2.508, 6.942, 6.676], [6.861, 0.386, 16.695], [6.789, 1.129, 10.681], [7.738, 8.86, 9.282], [2.224, 7.022, 8.268], [3.272, 8.268, 6.184], [9.987, 6.098, 7.914], [8.67, 9.215, 6.474], [1.891, 0.118, 5.643], [8.59, 8.06, 10.388], [4.352, 3.371, 7.52], [5.97, 0.603, 11.967], [10.084, 5.055, 5.512], [0.534, 0.724, 6.346], [9.691, 4.555, 10.043], [1.067, 7.062, 5.964], [3.076, 2.259, 12.387], [8.241, 1.693, 11.252], [8.748, 9.251, 8.096], [8.274, 3.358, 5.102], [9.363, 3.619, 7.542], [5.638, 2.512, 8.108], [1.733, 3.957, 10.845], [6.338, 9.368, 16.669], [8.472, 6.502, 18.819], [1.713, 5.477, 11.466], [4.597, 10.316, 5.544], [0.81, 0.624, 7.976], [6.348, 6.304, 8.849], [3.043, 1.55, 13.884], [7.32, 7.752, 18.796], [2.168, 0.381, 8.865], [7.698, 5.417, 8.844], [4.364, 1.951, 14.69], [8.333, 8.996, 12.949], [10.296, 7.64, 18.685], [7.117, 0.934, 19.54], [6.786, 8.598, 20.174], [1.99, 0.778, 23.465], [2.046, 9.785, 19.465], [9.241, 1.176, 17.988], [3.738, 7.177, 23.896], [3.738, 9.984, 23.837], [7.237, 9.986, 23.845], [7.24, 1.927, 23.895], [3.739, 4.734, 23.842], [6.007, 6.584, 18.734], [9.966, 3.246, 15.811], [5.672, 3.445, 17.942], [8.979, 4.781, 21.889], [7.282, 8.067, 17.092], [8.988, 7.502, 22.081], [8.988, 0.78, 23.467], [5.487, 10.029, 21.884], [8.582, 3.818, 18.075], [0.076, 6.116, 20.006], [5.389, 10.384, 19.837], [0.257, 8.93, 20.295], [1.989, 6.029, 23.47], [3.931, 6.076, 19.875], [8.694, 8.921, 18.815], [8.978, 10.03, 21.883], [7.21, 3.917, 20.291], [7.237, 4.736, 23.85], [5.488, 4.78, 21.888], [5.49, 0.779, 23.469], [1.857, 1.966, 17.463], [5.4, 4.612, 19.625], [3.718, 3.524, 20.244], [3.739, 1.925, 23.895], [0.24, 3.365, 22.369], [2.069, 2.444, 19.302], [2.002, 5.516, 19.922], [1.986, 4.776, 21.887], [0.316, 3.522, 20.233], [3.741, 8.614, 22.366], [1.99, 2.25, 22.078], [5.489, 7.502, 22.084], [1.986, 10.025, 21.882], [4.144, 7.619, 18.543], [9.112, 4.644, 19.76], [0.237, 9.984, 23.835], [0.24, 7.177, 23.895], [2.037, 4.372, 18.39], [0.764, 0.886, 19.799], [0.24, 8.614, 22.365], [3.039, 9.321, 17.707], [7.239, 3.37, 22.372], [9.344, 0.089, 19.664], [7.24, 7.178, 23.898], [3.74, 3.366, 22.369], [3.84, 8.852, 20.227], [7.457, 2.113, 17.774], [0.241, 1.925, 23.894], [8.988, 6.031, 23.472], [5.491, 2.252, 22.083], [6.072, 5.722, 15.345], [4.451, 6.687, 14.819], [5.49, 6.03, 23.473], [8.989, 2.254, 22.081], [0.238, 4.735, 23.84], [3.611, 4.947, 14.849], [1.818, 8.247, 16.53], [1.983, 7.399, 18.882], [1.989, 7.499, 22.08], [3.556, 0.847, 19.609], [7.238, 8.619, 22.369], [0.726, 9.124, 12.678], [1.682, 1.932, 14.65], [3.597, 7.012, 16.674], [9.846, 7.518, 11.956], [7.376, 2.91, 15.777], [5.442, 9.284, 18.09], [8.556, 3.87, 13.633], [9.116, 1.289, 14.406], [3.008, 10.398, 13.521], [3.715, 7.88, 10.388], [9.598, 3.492, 11.781], [1.623, 4.18, 16.011], [2.562, 7.925, 14.438], [5.246, 3.637, 15.642], [8.264, 5.638, 16.349], [0.592, 9.465, 17.833], [0.341, 1.048, 16.286], [9.527, 0.28, 12.586], [6.192, 9.365, 13.16]]}, "structure_after_r2SCAN": {"cell_angstrom": [10.5, 10.5, 29.0], "elements": "O Si O O O O O O O O O O O Si Si Si O O Si Si O O O O Si Si O Si Si O Si O Si O O O O Si O Si Si O O O Si O O O O O Si O O O O O O O Si O Si O Si O O Si Si Si Si O O O Hf O O Hf Hf O O O O O O O O O O O O Hf O O O Hf O Hf O O O O O O Hf O Hf O O Hf Hf Hf O O Hf O O O Hf Hf O O O O Hf O Hf Hf O Hf O Hf O Hf O O Hf Hf O O O Hf O O O Hf O O O Y O O O O O O Y Sr O Y Sr O Y Y Y", "tags": "0110011100010000110011011111000110010011100000101001011000011110001100111112112222211121222111121121222111221121222211221121212211222112221112121111111111111111111", "positions_angstrom": [[9.02, 7.674, 5.984], [8.689, 2.897, 14.614], [1.294, 6.887, 10.591], [6.569, 7.898, 8.594], [5.704, 0.952, 7.635], [5.524, 8.908, 15.05], [5.099, 7.433, 12.593], [2.585, 1.609, 9.782], [7.184, 9.766, 6.046], [5.627, 4.313, 5.418], [6.888, 3.154, 7.302], [0.583, 1.776, 11.524], [9.786, 10.264, 5.943], [10.114, 6.482, 6.322], [3.222, 9.884, 6.264], [6.782, 3.162, 5.674], [0.965, 9.695, 14.943], [0.154, 6.958, 16.516], [4.653, 4.762, 6.683], [9.652, 3.538, 5.958], [5.605, 6.086, 10.304], [3.301, 5.755, 11.772], [3.261, 10.345, 7.816], [6.006, 2.297, 9.698], [4.47, 6.769, 11.243], [2.246, 7.886, 9.648], [1.78, 9.443, 9.654], [1.821, 9.294, 13.6], [9.175, 4.836, 8.58], [6.327, 1.685, 5.184], [5.993, 0.391, 6.112], [7.071, 10.206, 9.875], [2.024, 2.399, 11.102], [0.166, 2.249, 5.817], [3.303, 5.57, 6.259], [0.514, 5.469, 12.494], [5.41, 5.811, 7.649], [2.508, 6.942, 6.676], [6.808, 0.415, 16.415], [6.81, 1.162, 10.638], [7.733, 8.852, 9.272], [2.224, 7.022, 8.268], [3.272, 8.268, 6.184], [9.987, 6.098, 7.914], [8.67, 9.215, 6.474], [1.891, 0.118, 5.643], [8.592, 8.04, 10.356], [4.352, 3.371, 7.52], [6.041, 0.721, 11.98], [10.084, 5.055, 5.512], [0.534, 0.724, 6.346], [9.712, 4.618, 10.048], [1.067, 7.062, 5.964], [3.109, 2.314, 12.265], [8.3, 1.714, 11.073], [8.748, 9.251, 8.096], [8.274, 3.358, 5.102], [9.363, 3.619, 7.542], [5.638, 2.512, 8.108], [1.752, 3.985, 10.74], [6.254, 9.413, 16.42], [8.385, 6.539, 18.539], [1.729, 5.476, 11.425], [4.597, 10.316, 5.544], [0.81, 0.624, 7.976], [6.348, 6.304, 8.849], [2.988, 1.543, 13.719], [7.238, 7.79, 18.515], [2.168, 0.381, 8.865], [7.698, 5.417, 8.844], [4.27, 1.907, 14.591], [8.354, 8.96, 12.898], [10.208, 7.676, 18.397], [7.022, 0.971, 19.261], [6.689, 8.634, 19.881], [1.895, 0.824, 23.161], [1.958, 9.84, 19.169], [9.159, 1.218, 17.715], [3.644, 7.223, 23.593], [3.644, 10.03, 23.534], [7.143, 10.032, 23.541], [7.146, 1.973, 23.592], [3.645, 4.78, 23.539], [5.928, 6.619, 18.454], [9.902, 3.249, 15.606], [5.59, 3.488, 17.662], [8.885, 4.827, 21.585], [7.199, 8.112, 16.826], [8.894, 7.548, 21.778], [8.894, 0.826, 23.164], [5.393, 10.075, 21.58], [8.499, 3.867, 17.795], [-0.011, 6.162, 19.726], [5.288, 10.434, 19.549], [0.175, 8.976, 19.997], [1.895, 6.074, 23.166], [3.836, 6.117, 19.589], [8.61, 8.954, 18.545], [8.884, 10.075, 21.58], [7.12, 3.944, 19.989], [7.143, 4.782, 23.547], [5.394, 4.826, 21.584], [5.396, 0.825, 23.165], [1.794, 1.96, 17.193], [5.316, 4.661, 19.334], [3.628, 3.572, 19.942], [3.645, 1.971, 23.591], [0.146, 3.411, 22.066], [1.979, 2.484, 19.015], [1.907, 5.552, 19.614], [1.892, 4.822, 21.583], [0.226, 3.57, 19.932], [3.647, 8.66, 22.063], [1.896, 2.296, 21.774], [5.395, 7.548, 21.78], [1.892, 10.071, 21.578], [4.061, 7.656, 18.271], [9.024, 4.695, 19.47], [0.143, 10.03, 23.531], [0.146, 7.223, 23.591], [1.94, 4.404, 18.086], [0.67, 0.934, 19.51], [0.145, 8.66, 22.062], [2.951, 9.348, 17.426], [7.145, 3.416, 22.068], [9.263, 0.119, 19.385], [7.146, 7.224, 23.594], [3.646, 3.411, 22.065], [3.746, 8.897, 19.936], [7.385, 2.144, 17.519], [0.147, 1.971, 23.59], [8.894, 6.077, 23.169], [5.397, 2.298, 21.78], [6.03, 5.746, 15.102], [4.407, 6.697, 14.611], [5.396, 6.076, 23.17], [8.895, 2.299, 21.778], [0.144, 4.781, 23.537], [3.576, 4.953, 14.613], [1.74, 8.257, 16.266], [1.887, 7.423, 18.568], [1.895, 7.545, 21.776], [3.463, 0.892, 19.327], [7.144, 8.665, 22.066], [0.694, 9.078, 12.437], [1.591, 1.943, 14.407], [3.515, 7.016, 16.428], [9.791, 7.429, 11.932], [7.315, 2.909, 15.515], [5.343, 9.34, 17.814], [8.523, 4.039, 13.481], [9.08, 1.412, 14.031], [2.938, 10.418, 13.275], [3.721, 7.887, 10.33], [9.636, 3.464, 11.73], [1.559, 4.195, 15.711], [2.513, 7.932, 14.187], [5.196, 3.643, 15.384], [8.221, 5.68, 16.064], [0.501, 9.501, 17.546], [0.266, 1.056, 16.036], [9.535, 0.229, 12.335], [6.223, 9.391, 13.028]]}, "run_times": ["melt and quench of 2 cells with the learned potential PET-MAD, 64 runs (163 atoms): 2,223 to 6,086 s each on 4 vCPUs (AMD EPYC, Intel Xeon).", "r²SCAN relaxation, 128 runs (163 atoms): 107 to 1,267 s each on 16 vCPUs (AMD EPYC, Intel Xeon).", "HSE06 single point, 4 runs (163 atoms): 440 to 743 s each on 16 vCPUs (AMD EPYC)."]}